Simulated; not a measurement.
{"formula": "NiIrZnIn", "space_group": "F-43m", "property": "plasma frequency and Fermi velocity", "method": {"name": "r²SCAN", "program": "The DFT code and BoltzTraP2 26.3.1", "known_error": "In our tests on 28 metals, its plasma frequencies missed the measured ones by 13% in the median and were mostly too high, most of all in the magnets Fe and FeSn, at 1.7 and 2.6 times the measured."}, "notes": ["BoltzTraP2 interpolated the bands from 120 irreducible k-points. The sums over the Fermi surface are at 300 K, without spin–orbit coupling. The plasma frequency is Drude's, unscreened. All electrons are taken to have one mean free path λ, which isn't calculated. Correlations that make electrons heavier are left out.", "These are the figures of the magnetic order that is given, and can change much with that order."], "caution": "The crystal's structure or ground state is in some doubt; see the notes after the results.", "structure": {"cell": {"a": 6.145}, "sites": [["Ni", "4a", 0, 0, 0], ["Ir", "4b", 0.5, 0.5, 0.5], ["Zn", "4c", 0.25, 0.25, 0.25], ["In", "4d", 0.75, 0.75, 0.75]], "relaxed_in": "r²SCAN", "starting_structure": "a calculated one from the Alexandria database"}, "values": {"plasma_frequency_eV": 5.8, "rms_fermi_velocity_1e5_m_per_s": 6.63, "resistivity_times_mean_free_path_1e-16_ohm_m2": 11.4, "spin_polarisation_of_current_percent": 29}, "ground_state": {"method": "r²SCAN", "program": "dft", "energy_above_hull_meV_per_atom": 79, "magnetic_order": "ferromagnetic", "kind_of_order_is_decided_in_this_method": false}, "notes_on_the_results": {"notes": ["The mean plasma frequency is 4.66 eV for the majority spin and 3.44 eV for the minority spin, which add in squares. In these sums the two spins have 0.21 and 0.22 states per eV and atom, with root-mean-square velocities of 7.61 and 5.52 × 10⁵ m/s. With one relaxation time, the current's spin polarisation is 29%, in favour of the majority spin.", "The remaining notes are on the crystal's structure and ground state.", "The magnetic order is undecided, since the lowest states are too close to rank with confidence. DFT often gives a metal weak moments that the real one lacks, so this one's may not be real."]}, "run_times": {"this_property": ["r²SCAN single point with band energies, 2 runs (4 atoms, 16×16×16 k-mesh, spin-polarised): 21 s (bands at 120 k-points) and 42 s (bands at 56 k-points) on 4 vCPUs.", "r²SCAN single point with band energies (4 atoms, 16×16×16 k-mesh, bands at 320 k-points, spin-polarised): 14 s on 16 vCPUs (Intel Xeon).", "BoltzTraP2, band interpolation and Boltzmann transport, 2 runs (4 atoms, 8 bands): 15 s (120 irreducible k-points) and 16 s (56 irreducible k-points) on 4 vCPUs (AMD EPYC).", "Together these used 10 vCPU-minutes."]}}